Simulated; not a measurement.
{"fragment": "CHOH", "formula": "CH2O", "covered_by": "(EtCp)*, 3 in the cell, or 1.8 a nm²", "abbreviations": {"EtCp": "ethylcyclopentadienyl, C7H9"}, "face": "Ru(10-15)", "about": "Part of a network of reactions for the thermal atomic layer deposition of Ru on itself. The slab was cut from the crystal at rev-vdW-DF2's lattice (a = 2.711, c = 4.276 Å), and is 7.2 Å thick, with its lowest 50% of atoms held. It has narrow (0001) terraces, between steps of both close-packed sorts. In rev-vdW-DF2's tests of this slab with Cl, CO and an adatom, a finer k-mesh than the energies' moved an energy of adsorption by up to 0.01 eV (0.6%), a wider cell (where the site was the same) by 0.01 eV (0.6%), and more held layers by 0.13 eV (7.0%), where the percentages are of those energies' mean size.", "method": "Plane-wave PAW DFT in our DFT code. rev-vdW-DF2 made the structures and vibrations, from starts that learned potentials proposed, and r²SCAN+rVV10, optB88-vdW and RPBE are single points on those structures. optB88-vdW is close kin to rev-vdW-DF2, so their agreement shows little. RPBE has no dispersion, so it binds large fragments too weakly, to the slab and to each other. A star marks what is adsorbed. Energies are electronic, with no zero-point energy unless they say so. PET-MAD ran with D3 dispersion. The slab is Ru100, with its lowest 50 atoms held, in a cell of 1.69 nm² by 25 Å, with a dipole correction. Its k-mesh is 2×2 shifted for structures and 2×2 shifted for energies, which are extrapolated from a Gaussian smearing of 0.2 eV. Each energy had a search for lower electronic states. rev-vdW-DF2's also tested for a magnet, and the other methods have spin only where it found one. In a bond or a structure the slab's atoms are marked (s) and the layer's (l), and z is from the slab's highest atom under the layer alone. Atoms count as bonded within 1.22 times the sum of their covalent radii plus 0.1 Å, and hollows of different stacking aren't told apart. Wavenumbers are with the slab held still, so by the reduced mass the stretch of a bond to one of its atoms is too low, by up to about half where that atom is much the lighter. The layer is held still too, so the stretch of a heavy atom's bond to one of its light atoms can be several times too low. The layer's copies are spectators, and whatever the equation names is added to them. Every structure has that same count, which stay whole on the slab but are arranged anew, and its energy is taken against the layer alone, as its own search arranged it, which needn't be the lowest way. What is added can squeeze the spectators into the rest of a small cell, which can cost more than on a wide face at this coverage. Only a metal atom that is added, bare or in a complex, may bond to spectators, and not if one of its ligands is their like. Any other bond to one counts as another species, and so as another step. Whether such a layer would form, or last at a process's temperature, isn't tested here.", "the_layer_alone_in_rev-vdW-DF2": {"copies_by_their_bonds": {"C to 1 Ru (×4)": 2, "C to 1 Ru (×5)": 1}}, "known_errors": ["Against 9 binding energies of H, O and small molecules on Ru, Rh and Ir, derived from measurements, the mean absolute error was 0.33 eV (29% of the mean size) in rev-vdW-DF2, 0.49 (43%) in r²SCAN+rVV10, 0.33 (29%) in optB88-vdW and 0.29 (25%) in RPBE. In rev-vdW-DF2, all of them were too strong. RPBE's error is mostly that of NH₃ and two alkanes, which it binds too weakly or not at all. In rev-vdW-DF2, 7 differences between them of over 0.2 eV (0.61 on average) were 25% off, and 100% had the right sign. So rev-vdW-DF2 missed our pass mark (0.2 eV and 25%, with differences under 50% off and 85% right in sign). Trends between faces are barely tested. No measured case had a halogen, a precursor or a large ligand, or was on Mo or a compound.", "That check is of clean faces. Among spectators only two values were checked, water's binding among O on Ru and CO's barrier to burning among O on Rh (with 0.44 of a layer, against the measured 0.5), and the mean absolute error was 0.18 eV (20% of the mean size) in rev-vdW-DF2, 0.33 (37%) in r²SCAN+rVV10, 0.18 (21%) in optB88-vdW and 0.27 (30%) in RPBE. These are too few for a pass.", "A lower arrangement may exist. A fragment that is no step's reactant has seldom had such a start.", "Of 161 random states and tops on covered faces, a search twice as long from another seed found one lower by over 0.1 eV for 29 (18%), by 1.12 eV at most, and only a higher one for 25. It found one for 1 of the 2 that had none.", "In 14 random cases with no spin in the narrower cells, VASP's r²SCAN+rVV10 gave the saddles' heights over their two ends within 0.008 eV of this program's on average (1.0% of their mean size), and 0.04 eV at worst."], "search": "The learned potential PET-MAD relaxed 66 starts, and then 48 changes to the lowest. Some were set aside, as it bonded to a spectator (4 starts). Another learned potential relaxed the lowest again. DFT relaxed 4 of the proposed structures.", "reaction": "CH4(g) + H2O(g) → CHOH* + 2 H2(g)", "its_energy_eV": {"covered": {"rev-vdW-DF2": 0.8, "r²SCAN+rVV10": 0.89, "optB88-vdW": 0.76, "RPBE": 1.58, "range": "0.82 eV, 81% of their mean size (0.13 eV without RPBE)", "signs": "agree"}, "clean": {"rev-vdW-DF2": 0.85, "r²SCAN+rVV10": 0.91, "optB88-vdW": 0.85, "RPBE": 1.5}}, "rise_from_the_clean_face_eV": {"rev-vdW-DF2": -0.05, "r²SCAN+rVV10": -0.02, "optB88-vdW": -0.09, "RPBE": 0.08, "range": "0.17 eV, of values near zero (0.07 eV without RPBE)", "signs": "differ, but only by RPBE's"}, "in_rev-vdW-DF2": {"bonded": "C to 2 Ru", "bonded_on_the_clean_face": "C to 2 Ru", "bonds_to_the_slab_Å": {"C1–Ru(s)": [2.04, 2.06]}, "own_bonds_Å": {"C1–H2": 1.11, "C1–O3": 1.39, "O3–H4": 0.99}, "bader_charge_e": -0.34, "bader_charges_e": {"C1": 0.15, "H2": 0.04, "O3": -1.06, "H4": 0.53}, "work_function_eV": {"the_layer_alone": 3.8, "with_it": 3.92}, "wavenumbers_cm-1": "91 129 233 397 468 480 725 997 1108 1310 2910 3280", "to_the_nearest_spectators_Å": ["H2–H(l) 2.41", "H4–H(l) 3.40", "O3–H(l) 3.55"], "structure_Å": "C1 0.00 0.00 1.46; H2 0.64 0.37 2.29; O3 -1.12 -0.61 2.02; H4 -1.69 -0.92 1.26; Ru(s) -0.37 1.39 0.03; Ru(s) 0.97 -1.12 0.03; H(l) 2.05 -1.55 2.64; H(l) -1.92 -4.21 2.09; H(l) -3.78 1.42 3.20"}, "notes": ["Some of the clean face's values are from a cell of another width."], "run_times": ["a search for a fragment's layers with the learned potential PET-MAD (260 atoms): 8,901 s on 16 vCPUs (AMD EPYC).", "anneals by molecular dynamics, and relaxations with a learned potential, and not DFT (148 atoms): 145 s on one shared H100.", "relaxations with a learned potential, and not DFT, 2 runs (148 to 152 atoms): 1 to 2 s each on one shared H100.", "rev-vdW-DF2 relaxation of a slab in our DFT code, 8 runs (148 to 152 atoms): 377 to 940 s each on 16 vCPUs (AMD EPYC).", "rev-vdW-DF2 single point on a slab in our DFT code, with a search for lower electronic states, 4 runs (148 to 152 atoms): 83 to 1,580 s each on 16 vCPUs (AMD EPYC, Intel Xeon).", "a search for a fragment's poses with the learned potential PET-MAD (104 atoms): 361 s on 16 vCPUs (Intel Xeon).", "a search for a fragment's poses among spectators with the learned potential PET-MAD (152 atoms): 805 s on 16 vCPUs (Intel Xeon).", "r²SCAN+rVV10 single point on a slab in our DFT code, with a search for lower electronic states, 2 runs (148 to 152 atoms): 278 to 333 s each on 16 vCPUs (AMD EPYC).", "optB88-vdW single point on a slab in our DFT code, with a search for lower electronic states, 2 runs (148 to 152 atoms): 174 to 184 s each on 16 vCPUs (Intel Xeon).", "RPBE single point on a slab in our DFT code, with a search for lower electronic states, 2 runs (148 to 152 atoms): 112 to 281 s each on 16 vCPUs (Intel Xeon).", "rev-vdW-DF2 force constants of an adsorbate by finite differences in our DFT code (152 atoms): 4,795 s on 16 vCPUs (Intel Xeon)."]}